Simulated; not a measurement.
{"formula": "LaV3O9", "space_group": "P2_1/m", "property": "point defect", "of": {"defect": "La vacancy"}, "method": {"name": "r²SCAN supercell at one k-point, searched from several starting structures in PBEsol, corrected for its size, and set against HSE06's band edges", "program": "VASP 6.6.1, with our DFT code for the band edges and the permittivity, and pydefect 0.10.1 for the correction", "known_error": "This sort of defect wasn't checked systematically, but donors' levels deeper than 0.1 eV were 0.4 eV from measured ones on average, and anion vacancies' 0.6 eV; formation energies were 0.5 eV off for Schottky and Frenkel pairs, nearly all in halides, and a like calculation of neutral oxygen vacancies was 0.8 eV off."}, "notes": ["Charges from +3 to −3 were calculated, in a supercell of 78 atoms whose images lie 9.5 Å apart. There, at one mean-value k-point, away from Γ, VASP relaxed 64 defect structures with PBEsol, and then, with r²SCAN, the best at each charge that the defect held. A relaxation stops, often at its first step in the second functional, once it is predicted to gain under 4 meV more in the first or 8 meV in the second, and that gain is counted. One that runs out of steps may have up to 50 meV left. The size correction (after Kumagai and Oba) uses a static permittivity of 10 to 20 by axis.", "The remaining notes are on the crystal's structure and ground state.", "In our tests on thirteen oxides of pentavalent V, the gap in r²SCAN was from 13% narrower than the measured one to 30% wider, and more often wider."], "caution": "Some of these results are doubtful; see the notes after them.", "structure": {"cell": {"a": 4.974, "b": 9.489, "c": 7.44, "beta": 100.25}, "sites": [["La", "2e", 0.0784, 0.25, 0.0009], ["V", "2e", 0.7358, 0.25, 0.3487], ["V", "4f", 0.4441, 0.5725, 0.3011], ["O", "2e", 0.0654, 0.25, 0.3532], ["O", "2e", 0.6141, 0.25, 0.125], ["O", "2e", 0.7165, 0.25, 0.723], ["O", "4f", 0.2227, 0.0089, 0.1442], ["O", "4f", 0.2817, 0.1096, 0.7815], ["O", "4f", 0.3883, 0.5926, 0.5598]], "relaxed_in": "r²SCAN", "starting_structure": "a calculated one from the Materials Project"}, "values": {"stable_charges": null, "transition_levels": null, "formation_energy_with_fermi_level_at_valence_band_top_eV": null, "formation_energy_with_fermi_level_in_mid_gap_eV": null}, "ground_state": {"method": "r²SCAN", "program": "our DFT code", "energy_above_hull_meV_per_atom": 15, "magnetic_order": "none"}, "notes_on_the_results": {"notes": ["The band edges are HSE06's, by our DFT code, 4.2 eV apart. Aligned by the mean electrostatic potential, HSE06's valence-band top lies 0.69 eV below r²SCAN's, and its conduction-band bottom 0.62 eV above r²SCAN's, whose gap is 2.89 eV with the supercell's settings. Unless it is said below, a deep level stays put while those edges move, so its depth changes by that edge's shift.", "The defect's levels aren't settled, since at a charge of +1 a run didn't finish or didn't settle.", "The study goes on without counting those runs of the defect, so none of the numbers below is settled. That leaves no calculated state at a charge of +1, though one there may be stable. It may lie far lower, so any formation energy below may be far too high, and any charge beyond those that were calculated is a guess. As the Fermi level rises through the gap, the defect's charge goes from 0 to −1, then −3. (0/−1) isn't settled: at a charge of 0, its hole might trap itself in so polar a crystal, and no distortion that would trap it was calculated. (−1/−3) lies 2.09 eV above the valence-band top and 2.11 eV below the conduction-band bottom. It takes more than one electron at once (negative U), and there the charge −2 lies 0.47 eV higher with its hole self-trapped (and its self-interaction taken out). It isn't known whether the defect can turn positive.", "At a charge of −3, its 10 nearest O (at first 2.46 to 2.98 Å away) move about 0.15 Å outwards. At a charge of −1, its 10 nearest O (at first 2.46 to 2.98 Å away) move by up to 0.5 Å outwards and 0.4 Å inwards, and two O have formed a bond of 1.39 Å.", "Formation energy, not settled: 4.67 eV with the Fermi level in mid-gap (6.62 eV or less at the valence-band top and −1.63 eV at the conduction-band bottom), under the conditions of growth that favour the defect most, with a chemical potential, counted from the element at 0 K, of −9.40 eV for La, in equilibrium with O₂ gas at 1000 K and 1 bar, solid LaVO₄ from the Materials Project and solid V₂O₅ from our own calculations. Under the conditions that favour it least, it costs 0.46 eV more. Where the energy is below zero, the defect would form until it had moved the Fermi level. These energies put the crystal 15 meV per atom above its competing phases of other formulas, which is within the functional's error, so it is taken as level with them, which narrows the chemical potentials' range or fixes them.", "At a charge of −2 the defect can capture an electron from the conduction-band bottom, which frees 2.58 eV. Its luminescence isn't settled, since its levels aren't, so these numbers are only for information. The atoms then move, by 4.9 amu^½ Å in mass-weighted distance, and give 0.74 eV to phonons, so the emission peaks at 1.84 eV. Of that relaxation, 0.25 eV is the correction for the cell's size, mostly for the ions' polarisation beyond it. The motion and its forces are only those within the cell. By the forces that set off that motion, the phonons' mean energy is 59 meV, and so the Huang–Rhys factor is 13. That makes the band 0.49 eV wide at half its height in the cold, and 0.55 eV at 300 K. The two states' parabolas cross 1.1 eV up, which is the classical barrier to capture without light. Any error in HSE06's gap passes into these energies. This capture is at the level (−2/−3), 1.62 eV above the valence-band top and 2.58 eV below the conduction-band bottom. That isn't among the levels above, since the state at a charge of −2 misses being stable by 0.47 eV where it comes nearest. In that state the hole traps itself. 26% of its orbital is on one O, with 66% in all on three more O nearby. The first O's bond to V, of 1.60 Å, lengthens by 0.03 Å.", "At a charge of +1 at least one starting structure didn't settle, or rearranged the whole cell, and is left out. At a charge of −1 or above, the vacancy's holes can bond the anions around it in many ways. So further starting structures brought those anions together, or moved one towards the empty site. The most promising new structures, if any, were also relaxed in r²SCAN, and count where it finds them clearly lower. A still lower one isn't ruled out.", "These further numbers aren't settled. States at a charge of +3, +2 and 0 aren't counted, since this method can't put a further, loosely held hole on the same footing as the trapped first one. If they are counted, then by r²SCAN's own states, at +3, +2, 0, −1, −2 and −3, without the trapped one, (+3/+2) lies 0.20 eV above the valence-band top, (+2/0) lies 1.23 eV above the valence-band top and (0/−1) lies 1.68 eV above the valence-band top."]}, "run_times": {"this_property": ["Our DFT code, r²SCAN single point (26 atoms, 24 k-points): 10 s on 4 vCPUs (AMD EPYC).", "Our DFT code, HSE06 single point with band energies (26 atoms, 24 k-points, bands at 3 k-points): 2.2 min on 16 vCPUs (AMD EPYC).", "Our DFT code, r²SCAN single point with band energies (26 atoms, 63 k-points, bands at 4 k-points): 9 s on 16 vCPUs (AMD EPYC).", "Our DFT code, r²SCAN DFPT Γ-point phonons, permittivity and Born charges with their ground state (26 atoms, 48 k-points, further k-points of its own for the field's response): 98 s on 16 vCPUs (AMD EPYC).", "pydefect, finite-size charge corrections, 73 runs: 2 to 8 s each on 4 vCPUs, summing to 3.3 min.", "Its runs, timed or not, include those on the perfect crystal, and any on an element, but not those behind its hull of competing phases."]}}